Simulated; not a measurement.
{"material": "amorphous SiO₂/largely crystalline HfO₂ with an oxide layer of 75% B and 25% Zr", "family": "dipole layers between amorphous silica and largely crystalline hafnia", "design": {"dopant": "B", "codopant": "Zr", "share": 25}, "added_cations_1e14_per_cm2": {"B": 5.44, "Zr": 1.81}, "method": "Learned potentials made this structure. NEP89 quenched the two films, and PET-MAD relaxed them, and then, with every mass set to 25 u, melted the middle of the stack at 5000 K, held it at 3200 K for 4.5 ps, cooled it to 1400 K in 9 ps and then to 100 K, and relaxed it. r²SCAN at 500 eV (PAW, Γ point, dipole correction) then relaxed it for up to 12 steps, towards 0.12 eV/Å. Atoms tagged 0 stayed where the potentials put them, and those tagged 2 moved as one body. The undoped stacks' and crystalline oxides' values were calculated beforehand in the DFT code, with the same PAW files. A threshold shift is the vacuum step of a blank, which is the same stack with a layer of HfO₂, less this stack's.", "check_against_measurements": "This method missed its check: for six elements, differences between mean shifts were 0.32 V off, where 0.25 was allowed and predicting no change gives 0.44. That supports a large change's direction, and not its size. The other quantities are unchecked. No measured shift was compared for B. No measured shift was compared for Zr.", "limits": "There is no silicon channel, gate metal or fixed charge, and the layer was put at the interface by hand. The potentials have no explicit long-range electrostatics. PET-MAD's energies favour large dipoles more than r²SCAN's do, so it probably exaggerates differences between layers. The slab's free faces can set its gap. The melt's height is fixed by an assumed volume for each oxide, which the added thickness mostly repeats.", "note": "This is one small glass. Its step scatters from glass to glass by 0.6 to 1.2 V, depending on the layer, so only the mean of many is a prediction. A state's shares are as the DFT code divides it among the atoms, and another division would give other shares.", "zero_of_the_shifts": "The blank only adds HfO₂ to HfO₂, which should shift nothing, yet its vacuum step lies 0.26 ± 0.05 V from that of the stack with no layer, for an unknown cause. So the zero of these shifts is unsure by about that much, and those from the blank were mostly more negative than the measured ones. This layer's mean shift is negative from the blank and positive from the stack with no layer, so the calculation doesn't show which way it moves a threshold.", "threshold_shift_of_all_cells_V": {"mean": -0.006, "standard_error": 0.083, "cells": 126, "mean_from_the_stack_with_no_layer": 0.252}, "r2SCAN": {"vacuum_step_hafnia_less_silica_eV": -1.06, "slab_gap_eV": 4.284, "highest_filled_state_shares": {"O": 0.96, "Si": 0.0, "Hf": 0.04, "B": 0.0, "Zr": 0.0}, "lowest_empty_state_shares": {"O": 0.35, "Si": 0.0, "Hf": 0.44, "B": 0.03, "Zr": 0.18}, "threshold_shift_V": -0.489, "largest_force_left_eV_per_angstrom": 0.101, "dopants": {"B": {"effective_coordination_number": 2.98, "oxygen_bond_angstrom": 1.372, "share_of_its_oxygens_on_Si": 0.12, "share_of_its_oxygens_on_Hf": 0.76}, "Zr": {"effective_coordination_number": 4.43, "oxygen_bond_angstrom": 2.048, "share_of_its_oxygens_on_Si": 0.2, "share_of_its_oxygens_on_Hf": 0.6}}, "Si_O_Si_bridges": 44, "oxygens_on_one_Si": 8, "O_O_bonds": 0}, "structure_from_the_learned_potentials": {"cell_angstrom": [10.5, 10.5, 29.0], "elements": "O O Si O O O O O O O Si O O O Si Si O O Si Si O O Si Si O O Si O Si Si O Si Si Si Si Si O Si Si O Si O Si O O O O O Si O O O O O O Si O O O O O O O Si O O Si O O O O O Hf O O Hf O O O O O Hf Hf Hf O Hf O O O O Hf O O O Hf O O Hf Hf O O O O O O O Hf O O O Hf Hf Hf O O O O O O O O Hf O O O Hf Hf Hf O Hf O Hf O O Hf O O O O Hf Hf Hf O O O B B B Zr O O O B O O B O O Zr O O O O O B", "tags": "010111010010110100001001011111000111000000000101000011110111110111111000211212212211112222212211112211211212211121122121221121121222211211221221111111111111111111111", "positions_angstrom": [[8.918, 8.432, 8.455], [3.351, 0.445, 12.074], [9.775, 1.052, 7.221], [8.173, 10.176, 10.13], [1.048, 5.05, 12.065], [5.723, 0.083, 10.979], [4.837, 8.443, 8.053], [7.016, 4.485, 14.047], [6.283, 1.078, 8.668], [0.777, 1.049, 6.634], [5.863, 7.844, 12.775], [5.702, 6.305, 5.624], [0.536, 9.626, 9.682], [4.944, 6.476, 10.026], [7.134, 6.383, 6.496], [10.069, 4.866, 12.748], [3.78, 4.45, 5.369], [2.109, 9.531, 5.509], [1.842, 8.138, 6.35], [5.511, 2.351, 8.023], [7.374, 8.098, 12.267], [2.535, 3.349, 7.323], [4.111, 5.93, 6.02], [8.071, 4.592, 10.481], [6.579, 3.515, 7.8], [5.601, 6.27, 12.563], [0.754, 0.741, 9.783], [3.832, 4.715, 11.718], [8.624, 7.209, 11.762], [9.437, 9.181, 9.804], [4.159, 5.885, 7.644], [8.142, 3.76, 7.522], [2.794, 3.078, 8.892], [1.976, 1.202, 12.409], [2.315, 4.176, 11.562], [8.113, 8.034, 16.869], [8.94, 2.442, 6.922], [2.239, 0.499, 6.207], [9.228, 8.556, 6.864], [8.087, 7.658, 6.095], [5.133, 6.892, 8.487], [8.111, 5.044, 6.497], [3.501, 2.99, 6.058], [4.367, 2.756, 9.092], [4.866, 2.257, 6.548], [0.725, 0.997, 11.389], [2.849, 6.98, 5.701], [6.441, 4.393, 10.94], [3.508, 9.333, 8.382], [3.264, 0.193, 7.488], [6.653, 6.576, 8.039], [2.259, 8.384, 7.919], [9.642, 8.236, 11.094], [10.249, 4.054, 14.132], [2.248, 2.787, 12.388], [4.3, 9.946, 11.262], [0.204, 7.961, 6.407], [2.175, 4.126, 9.929], [7.34, 2.02, 11.073], [8.18, 6.201, 10.56], [4.631, 8.566, 12.0], [7.987, 6.756, 15.915], [8.663, 4.085, 9.033], [6.957, 0.748, 10.176], [3.445, 9.656, 9.927], [8.993, 4.042, 11.748], [5.19, 5.45, 11.258], [1.963, 1.678, 9.258], [8.202, 3.802, 16.52], [9.102, 10.183, 6.612], [2.8, 1.732, 5.276], [9.939, 0.973, 8.841], [10.372, 8.064, 23.297], [5.072, 0.047, 20.029], [0.72, 9.481, 15.402], [6.872, 2.816, 23.3], [1.665, 5.414, 20.114], [1.625, 4.109, 23.672], [3.372, 1.341, 21.91], [1.719, 6.38, 16.045], [10.37, 9.315, 21.714], [3.372, 2.814, 23.298], [4.836, 1.51, 17.764], [4.335, 8.416, 15.624], [1.526, 0.554, 13.838], [6.884, 5.18, 15.88], [8.622, 1.67, 23.724], [3.372, 6.592, 21.912], [6.873, 6.591, 21.912], [8.621, 9.359, 23.672], [8.622, 5.478, 22.199], [5.15, 6.569, 16.242], [10.373, 6.593, 21.908], [1.621, 1.668, 23.722], [1.51, 1.35, 18.583], [5.106, 2.781, 19.316], [2.841, 9.112, 14.518], [10.473, 4.095, 19.33], [3.372, 8.065, 23.299], [5.122, 1.668, 23.723], [1.838, 0.121, 20.081], [3.364, 5.278, 18.073], [10.372, 1.342, 21.911], [7.709, 2.333, 19.188], [3.497, 8.172, 17.545], [5.123, 6.918, 23.724], [4.983, 6.566, 18.282], [6.871, 9.314, 21.715], [10.371, 4.066, 21.717], [0.812, 10.129, 17.586], [6.702, 9.448, 19.596], [9.354, 2.782, 15.376], [6.874, 8.063, 23.299], [3.012, 2.703, 17.814], [0.6, 3.692, 17.355], [5.118, 4.109, 23.672], [8.619, 4.111, 23.674], [0.355, 6.159, 18.447], [6.872, 1.342, 21.912], [5.215, 2.592, 16.148], [8.624, 6.918, 23.724], [5.122, 0.228, 22.199], [9.979, 1.92, 19.092], [1.626, 2.944, 19.896], [3.372, 4.065, 21.714], [3.431, 3.886, 19.595], [6.853, 4.047, 19.581], [1.621, 0.229, 22.196], [5.06, 5.276, 20.072], [5.122, 5.479, 22.199], [5.121, 9.359, 23.672], [8.621, 0.23, 22.199], [6.872, 4.064, 21.716], [5.06, 8.071, 19.656], [3.365, 9.292, 19.504], [1.62, 9.359, 23.67], [6.596, 0.223, 17.883], [8.684, 4.893, 19.946], [3.372, 9.313, 21.714], [10.372, 2.815, 23.3], [2.255, 4.509, 16.54], [1.621, 5.479, 22.199], [1.621, 6.918, 23.724], [8.429, 0.193, 19.934], [9.651, 8.202, 17.232], [8.712, 1.448, 19.379], [0.342, 10.466, 16.35], [4.519, 2.916, 14.974], [1.069, 7.84, 17.208], [7.559, 9.398, 16.132], [3.364, 3.667, 15.129], [5.247, 10.154, 16.144], [1.734, 9.876, 14.505], [10.308, 1.159, 16.104], [9.399, 6.343, 12.9], [1.278, 6.517, 19.377], [5.05, 2.538, 13.775], [6.409, 5.126, 17.947], [6.861, 2.83, 12.956], [1.784, 7.773, 19.341], [7.141, 7.954, 18.216], [8.133, 1.927, 14.133], [5.744, 8.23, 14.297], [3.318, 0.265, 18.067], [6.519, 10.088, 16.649]]}, "structure_after_r2SCAN": {"cell_angstrom": [10.5, 10.5, 29.0], "elements": "O O Si O O O O O O O Si O O O Si Si O O Si Si O O Si Si O O Si O Si Si O Si Si Si Si Si O Si Si O Si O Si O O O O O Si O O O O O O Si O O O O O O O Si O O Si O O O O O Hf O O Hf O O O O O Hf Hf Hf O Hf O O O O Hf O O O Hf O O Hf Hf O O O O O O O Hf O O O Hf Hf Hf O O O O O O O O Hf O O O Hf Hf Hf O Hf O Hf O O Hf O O O O Hf Hf Hf O O O B B B Zr O O O B O O B O O Zr O O O O O B", "tags": "010111010010110100001001011111000111000000000101000011110111110111111000211212212211112222212211112211211212211121122121221121121222211211221221111111111111111111111", "positions_angstrom": [[8.918, 8.432, 8.455], [3.315, 0.464, 12.074], [9.775, 1.052, 7.221], [8.153, 10.184, 10.115], [1.085, 5.134, 12.033], [5.696, 0.169, 11.0], [4.837, 8.443, 8.053], [6.997, 4.487, 13.973], [6.283, 1.078, 8.668], [0.777, 1.049, 6.634], [5.842, 7.877, 12.735], [5.702, 6.305, 5.624], [0.542, 9.634, 9.669], [4.96, 6.476, 10.024], [7.134, 6.383, 6.496], [10.114, 4.942, 12.725], [3.78, 4.45, 5.369], [2.109, 9.531, 5.509], [1.842, 8.138, 6.35], [5.511, 2.351, 8.023], [7.367, 8.128, 12.261], [2.535, 3.349, 7.323], [4.111, 5.93, 6.02], [8.088, 4.602, 10.49], [6.579, 3.515, 7.8], [5.611, 6.295, 12.552], [0.757, 0.748, 9.776], [3.858, 4.727, 11.7], [8.617, 7.243, 11.753], [9.431, 9.205, 9.792], [4.159, 5.885, 7.644], [8.142, 3.76, 7.522], [2.794, 3.078, 8.892], [1.956, 1.263, 12.376], [2.334, 4.234, 11.523], [7.909, 8.171, 16.63], [8.94, 2.442, 6.922], [2.239, 0.499, 6.207], [9.228, 8.556, 6.864], [8.087, 7.658, 6.095], [5.133, 6.892, 8.487], [8.111, 5.044, 6.497], [3.501, 2.99, 6.058], [4.367, 2.756, 9.092], [4.866, 2.257, 6.548], [0.701, 1.016, 11.374], [2.849, 6.98, 5.701], [6.469, 4.401, 10.92], [3.508, 9.333, 8.382], [3.264, 0.193, 7.488], [6.653, 6.576, 8.039], [2.259, 8.384, 7.919], [9.632, 8.267, 11.083], [10.341, 4.201, 14.144], [2.236, 2.84, 12.33], [4.283, 9.991, 11.248], [0.204, 7.961, 6.407], [2.183, 4.161, 9.897], [7.398, 2.023, 11.106], [8.194, 6.214, 10.567], [4.635, 8.58, 11.91], [7.725, 6.894, 15.687], [8.663, 4.085, 9.033], [6.956, 0.776, 10.189], [3.435, 9.706, 9.911], [9.053, 4.078, 11.749], [5.224, 5.45, 11.253], [1.965, 1.687, 9.264], [8.237, 4.077, 16.472], [9.102, 10.183, 6.612], [2.8, 1.732, 5.276], [9.939, 0.973, 8.841], [10.251, 8.295, 23.146], [4.955, 0.298, 19.818], [0.664, 9.674, 15.399], [6.751, 3.047, 23.148], [1.552, 5.604, 19.969], [1.504, 4.34, 23.52], [3.251, 1.572, 21.759], [1.689, 6.549, 15.953], [10.25, 9.546, 21.562], [3.251, 3.046, 23.146], [4.763, 1.686, 17.786], [4.174, 8.485, 15.491], [1.475, 0.714, 13.828], [6.746, 5.245, 15.782], [8.501, 1.901, 23.573], [3.251, 6.822, 21.761], [6.752, 6.822, 21.76], [8.5, 9.59, 23.52], [8.502, 5.709, 22.048], [4.962, 6.635, 16.113], [10.252, 6.824, 21.757], [1.5, 1.899, 23.571], [1.357, 1.578, 18.379], [4.941, 2.998, 19.298], [2.686, 9.167, 14.363], [10.327, 4.306, 19.192], [3.251, 8.296, 23.148], [5.001, 1.9, 23.572], [1.729, 0.359, 19.929], [3.255, 5.482, 17.959], [10.251, 1.573, 21.76], [7.467, 2.492, 18.928], [3.441, 8.362, 17.45], [5.002, 7.15, 23.572], [4.888, 6.778, 18.166], [6.75, 9.545, 21.564], [10.25, 4.297, 21.566], [0.68, 10.112, 17.648], [6.558, 9.624, 19.426], [9.538, 3.042, 15.529], [6.752, 8.294, 23.147], [2.923, 2.927, 17.686], [0.533, 3.94, 17.171], [4.997, 4.34, 23.521], [8.498, 4.342, 23.522], [0.157, 6.373, 18.385], [6.751, 1.572, 21.761], [5.268, 2.797, 16.183], [8.504, 7.149, 23.573], [5.001, 0.459, 22.048], [9.776, 2.188, 18.92], [1.47, 3.138, 19.716], [3.251, 4.296, 21.563], [3.276, 4.108, 19.47], [6.708, 4.23, 19.455], [1.5, 0.46, 22.045], [4.944, 5.512, 19.932], [5.001, 5.71, 22.048], [5.0, 9.59, 23.521], [8.5, 0.461, 22.048], [6.751, 4.295, 21.565], [4.941, 8.304, 19.556], [3.207, 9.515, 19.332], [1.499, 9.59, 23.519], [6.443, 0.331, 17.693], [8.541, 5.055, 19.81], [3.251, 9.544, 21.563], [10.251, 3.046, 23.148], [2.279, 4.672, 16.385], [1.5, 5.71, 22.048], [1.5, 7.149, 23.573], [8.278, 0.422, 19.771], [9.462, 8.264, 16.957], [8.514, 1.666, 19.184], [0.416, 10.603, 16.41], [4.593, 3.0, 14.962], [0.871, 7.956, 17.092], [7.41, 9.564, 15.926], [3.457, 3.794, 15.024], [5.07, 10.246, 15.957], [1.653, 10.013, 14.446], [10.718, 1.438, 16.318], [9.414, 6.399, 12.894], [1.14, 6.713, 19.267], [5.151, 2.475, 13.829], [6.3, 5.3, 17.831], [6.998, 2.758, 13.061], [1.67, 7.948, 19.21], [6.95, 8.115, 18.001], [8.352, 2.055, 14.31], [5.642, 8.32, 14.229], [3.171, 0.492, 17.884], [6.336, 10.214, 16.445]]}, "run_times": ["melt and quench of 2 cells with the learned potential PET-MAD, 64 runs (165 atoms): 2,003 to 8,393 s each on 4 vCPUs (AMD EPYC, Intel Xeon).", "r²SCAN relaxation, 128 runs (165 atoms): 113 to 844 s each on 16 vCPUs (AMD EPYC, Intel Xeon).", "HSE06 single point, 4 runs (165 atoms): 447 to 680 s each on 16 vCPUs (AMD EPYC, Intel Xeon)."]}